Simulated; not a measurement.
{"formula": "ThRu2", "space_group": "Fd-3m", "property": "surface energy and work function", "of": {"face": "(1 1 1)", "termination": "half a plane of Ru, with Th at 0.56 Å beneath it as cut"}, "method": {"name": "r²SCAN on a slab", "program": "dft"}, "notes": ["The cut leaves half of one plane on each side, and a face that ends in a whole plane can have very different values.", "The cut breaks 35.9 Th–Ru (3.16 to 3.19 Å), 12.0 Ru–Ru (2.71 Å) and 12.0 Th–Th (3.30 Å) bonds per nm², for the two new faces together.", "The slab is bare and stoichiometric. A learned potential (PET-OMat) chose its cut and starting positions, from which r²SCAN relaxed it.", "The values leave out spin–orbit coupling.", "The remaining notes are on the crystal's structure and ground state.", "The magnetic orders were compared without spin–orbit coupling, which is strong on Ru, and can change which is lowest."], "caution": "Some of these results are doubtful; see the notes after them.", "structure": {"origin_choice": 2, "cell": {"a": 7.638}, "sites": [["Th", "8a", 0.125, 0.125, 0.125], ["Ru", "16d", 0.5, 0.5, 0.5]], "relaxed_in": "r²SCAN", "starting_structure": "a measured one from the Crystallography Open Database", "slab": {"atoms": 48, "thickness_A": 17.8, "surface_cell": {"a": 5.38, "b": 9.32, "gamma": 90.0}}}, "values": {"surface_energy_J_per_m2": null, "work_function_eV": null}, "ground_state": {"method": "r²SCAN", "program": "dft", "energy_above_hull_meV_per_atom": 59, "magnetic_order": "ferrimagnetic", "kind_of_order_is_decided_in_this_method": false}, "notes_on_the_results": {"notes": ["More than 3.5 Å below the face, neighbouring atoms move 0.6 Å against each other as the slab relaxes, so it may no longer be a piece of this crystal. So its figures are unreliable, and none is given as a value.", "The remaining notes are on the crystal's structure and ground state.", "The magnetic order is undecided, since the lowest states are too close to rank with confidence. DFT often gives a metal weak moments that the real one lacks, so this one's may not be real.", "In its magnetic order, a distortion strains the crystal by up to 0.8%, which is averaged out in the structure that is given."], "on_the_method": {"known_error": "None applies, since it gives no value."}}, "run_times": {"this_property": ["The learned potential PET-OMat, first guess at the structure, which DFT may not use (12 atoms): 7 s on 4 vCPUs (Intel Xeon).", "The learned potential PET-OMat, screening and relaxations of candidate slabs, 3 runs (at most 96 atoms): from 77 s (1 face) to 6.8 min (7 faces) on 16 vCPUs (AMD EPYC), summing to 9.8 min.", "r²SCAN relaxation in a fixed cell, 6 runs (spin-polarised, cell with vacuum): from 4.1 min (24 atoms, 49 k-points, 5 steps) to 85 min (48 atoms, 28 k-points, 22 steps) on 16 vCPUs, summing to 2.4 h.", "r²SCAN relaxation in a fixed cell, 4 runs (spin-polarised, cell with vacuum): from 22 s (36 atoms, 28 k-points, 8 steps) to 1.7 min (72 atoms, 16 k-points, 23 steps) on one H100 GPU, summing to 3.9 min.", "r²SCAN single point, 7 runs: from 2.1 min (12 atoms, 968 k-points, spin-polarised) to 11 min (48 atoms, 66 k-points, spin-polarised, cell with vacuum) on 16 vCPUs, summing to 40 min.", "r²SCAN single point, 4 runs (spin-polarised): from 10 s (12 atoms, 935 k-points) to 23 s (48 atoms, 66 k-points, cell with vacuum) on one H100 GPU, summing to 69 s.", "r²SCAN single point, 2 runs: 5.0 min (24 atoms, 510 k-points) and 11 min (12 atoms, 900 k-points, spin-polarised) on 4 vCPUs.", "Together these used 52 vCPU-hours and 5.1 min of an H100.", "These runs were for 7 cuts of its faces together."]}}